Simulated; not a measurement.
{"title": "Diffusion of V through Ni₂Si, by Ni vacancies", "series": ["Guests in Ni₂Si, on the Ni site", "V in silicides, on a metal's site"], "method": "Plane-wave PAW DFT in our DFT code, in a neutral periodic cell of the ideal crystal, of fixed size, at 0 K, with no zero-point energy or spin–orbit coupling. The learned potential PET-OMat-S 1.0 proposed starting structures, and gives none of the values. r²SCAN relaxed them with quicker settings: a 2×2×2 k-mesh, a smearing of 0.2 eV, coarser grids, larger cores for a host's late metals, and plane waves that fade out around 390 eV. r²SCAN's energies are single points at those structures, on a 7×7×6 mesh (interpolated from a coarser one) with that cutoff at 510 eV and a search for lower electronic and magnetic states, and are extrapolated from a smearing of 0.1 eV to none. PBEsol, RPBE and optB86b-vdW gave single points on the coarse mesh, with spin only where r²SCAN has moments and with those structures stretched to each one's own lattice, and take r²SCAN's correction for the mesh.", "search": "The potential found 49 forms and tried 128 paths between them. r²SCAN then made 43 relaxations, screened the saddles that could matter by single points, and made 21 climbing-image elastic bands, from bent starts. No saddle's vibrations were calculated. The search allows one vacancy, within 4.6 Å of the guest, and at most one host atom on a wrong site, so it leaves out clusters of vacancies. This is diffusion through the perfect lattice, while in a real film grain boundaries are often much faster.", "definitions": "The migration barrier is the highest saddle of the lowest path found on which the guest can travel without end, over the defect's lowest form. The pair has to travel as a whole, so the vacancy must also get round the guest, or leave it and come back. A binding energy is positive where the two attract. The activation energies are the highest saddle over the lone guest on its site, with and without the cost of making the vacancy, and hold at low temperature while few guests are paired. But where a vacancy costs less than the binding energy, most guests on these sites are paired in equilibrium, so the one with equilibrium vacancies counts from the pair, and equals the migration barrier. Clusters aren't allowed for. A guest that prefers another sort of site has to pay that difference too. A removed host atom goes to a reservoir at either of two limits. Each is where the host meets that pure element (face-centred cubic Ni; diamond-cubic Si) or, if that comes first, where the other element's vacancies cost nothing. Each method has its own limits, which are named as in r²SCAN. These are outer bounds, which ignore antisites, the host's other compounds and any that the guest would form. A relaxation volume is by how much the defect would swell the crystal at a fixed shape (which the bulk modulus also assumes), and directions are on the conventional cell's three axes.", "known_errors": "Against measurements, the main method's activation energies with equilibrium vacancies, taken at a pure element's chemical potential or midway between the two and not at these records' narrower limits, were 51% off on average (2.25 eV, and at worst 101% too high, for Mo in MoSi₂) for 10 cases in TiC, ZrC, NbC, NiAl, MoSi₂, TiSi₂, CoSi₂ and TiN, and 9 were too high. That misses our mark for the values. The other functionals erred alike. The cell's size and the search's limits explain a part. The rest, which wasn't tested, is probably that real samples are off stoichiometry, and diffuse by clusters of defects or along boundaries. So diffusion in a real film may be many decades faster. The barrier wasn't checked apart from the other terms. In tests, a final mesh 1.6 times as dense moved 9 barriers by 0.01 eV on average (0.4% of their size, and 0.03 eV at most), and 21 vacancies' formation energies by 0.03 eV on average (1.4% of their size, and 0.13 eV at most). Cells of twice the size moved 14 barriers by 0.09 eV on average (3.0% of their size, and 0.39 eV at most), and 12 vacancies' formation energies by 0.07 eV on average (2.3% of their size, and 0.29 eV at most). VASP in our DFT code's place moved 7 barriers by 0.01 eV on average (0.3% of their size, and 0.02 eV at most), and 4 vacancies' formation energies by 0.01 eV on average (0.3% of their size, and 0.02 eV at most). The search can miss a lower path or form. Of 53 routes that a test searched again, twice as hard and with other potentials, 4 ended with a saddle or a resting form over 0.1 eV lower, and 2 with one that much higher, by up to 23% of the barrier. Binding energies are less sure in proportion. The denser mesh moved 7 of them by 0.03 eV on average (9% of their size, and 0.06 eV at most), and the larger cells moved 10 by 0.04 eV (10%, and 0.14 eV at most).", "host": {"name": "Ni₂Si", "structure": "Co₂Si type", "space_group": "Pnma (62)", "r²SCAN lattice constants, Å": [4.93, 3.698, 7.01], "r²SCAN bulk modulus, GPa": 219, "supercell": "96 sites, at least 10.19 Å from their images", "formation energy, eV per atom": {"r²SCAN": -0.53, "PBEsol": -0.62, "RPBE": -0.51, "optB86b-vdW": -0.54}, "r²SCAN mean Bader charges, e": {"Ni": -0.28, "Si": 0.56}, "r²SCAN chemical potentials, in eV from the pure elements'": {"Ni-rich": {"Ni": 0.0, "Si": -1.58}, "Si-rich": {"Ni": -0.79, "Si": 0.0}}}, "values": {"migration barrier, eV": {"r²SCAN": 1.78, "PBEsol": 1.6, "RPBE": 1.53, "optB86b-vdW": 1.59}, "vacancy's formation energy, eV": {"against pure Ni": {"r²SCAN": 1.15, "PBEsol": 1.26, "RPBE": 1.13, "optB86b-vdW": 1.16}, "Ni-rich": {"r²SCAN": 1.15, "PBEsol": 1.26, "RPBE": 1.13, "optB86b-vdW": 1.16}, "Si-rich": {"r²SCAN": 0.36, "PBEsol": 0.32, "RPBE": 0.36, "optB86b-vdW": 0.36}}, "activation energy with equilibrium vacancies, eV": {"Ni-rich": {"r²SCAN": 2.74, "PBEsol": 2.69, "RPBE": 2.53, "optB86b-vdW": 2.62}, "Si-rich": {"r²SCAN": 1.95, "PBEsol": 1.76, "RPBE": 1.76, "optB86b-vdW": 1.82}}, "binding energy of the lowest pair, eV": {"r²SCAN": 0.19, "PBEsol": 0.17, "RPBE": 0.14, "optB86b-vdW": 0.13}, "activation energy at a fixed concentration of vacancies, eV": {"r²SCAN": 1.59, "PBEsol": 1.44, "RPBE": 1.4, "optB86b-vdW": 1.46}, "the path's highest hop that moves the guest": {"in which": "the guest moves 2.3 Å", "its top over the lowest pair, eV": {"r²SCAN": 1.38, "PBEsol": 1.32, "RPBE": 1.21, "optB86b-vdW": 1.3}}, "directions": "That barrier is for travel along [0 1 0] or any equivalent. A vacancy that goes further than 4.6 Å from the guest wasn't tried, and might open more directions at that barrier.", "migration barrier in all three dimensions (an upper bound), eV": {"r²SCAN": 1.97, "PBEsol": 1.91, "RPBE": 1.82, "optB86b-vdW": 1.92}, "agreement": "r²SCAN, PBEsol, RPBE and optB86b-vdW put the migration barrier from 1.53 to 1.78 eV, a spread of 14% of r²SCAN's value."}, "rates": {"about": "Each is log₁₀ of a rate in s⁻¹, as ν exp(−E/kT) with that functional's energy. ν is 4.2 THz, the frequency in a sine-shaped well of the limiting hop's r²SCAN height, length and mass. That leaves out the entropy and the number of equivalent hops, which can add two or more decades, and an error of 0.1 eV is 0.75 decades at 400 °C.", "one pair's passages over the highest saddle": {"100 °C": {"r²SCAN": -11.4, "PBEsol": -9.0, "RPBE": -8.1, "optB86b-vdW": -8.9}, "400 °C": {"r²SCAN": -0.7, "PBEsol": 0.6, "RPBE": 1.2, "optB86b-vdW": 0.7}, "800 °C": {"r²SCAN": 4.3, "PBEsol": 5.1, "RPBE": 5.4, "optB86b-vdW": 5.1}}}, "the lowest form, in r²SCAN": {"form": "The guest is on a site of Ni, 0.08 Å from its centre. Empty site: Ni (4.1 Å from the guest).", "guest's nearest atoms' distances, Å": {"Si": [2.47, 2.52, 2.55, 2.55, 2.64], "Ni": [2.57, 2.57, 2.58, 2.59, 2.61, 2.64, 2.66, 2.73]}, "guest's Bader charge, e": 1.07, "guest's Bader volume, Å³": 9.4, "guest's moment, μB": 1.5, "relaxation volume, Å³": -0.1, "atoms around the guest (x y z from it, Å)": "Si -1.36 1.97 -0.61; Si 0.98 0.06 -2.32; Si -1.66 -1.82 -0.66; Si 1.24 -1.82 1.29; Ni 1.57 -1.77 -1.01; Ni -2.50 0.07 0.61; Ni 0.67 0.06 2.49; Ni 2.51 0.06 0.63; Ni 1.50 1.90 -1.00; Si 1.25 1.92 1.30; Ni -1.09 -1.78 1.62; Ni -1.91 0.12 -1.84; Ni -1.04 1.91 1.66; Ni -0.41 -1.74 -2.71; Si -1.61 0.06 2.88; Ni -0.39 1.90 -2.79; Ni -0.01 -3.50 -0.04"}, "the highest saddle, in r²SCAN": {"on a hop in which": "an atom of Ni moves 2.37 Å", "that atom's nearest atoms' distances, Å": {"Si": [2.18, 2.19, 2.24], "Ni": [2.39, 2.4, 2.49, 2.71]}, "guest's nearest atoms' distances, Å": {"Si": [2.39, 2.41, 2.43, 2.46, 2.68], "Ni": [2.54, 2.57, 2.6, 2.62, 2.62, 2.63, 2.63, 2.72]}, "guest's Bader charge, e": 0.96, "guest's Bader volume, Å³": 9.3, "guest's moment, μB": 1.3, "relaxation volume, Å³": 3.0, "guest's moment in the other methods, μB": {"PBEsol": 0.0, "RPBE": 0.62, "optB86b-vdW": 0.0}, "atoms around the guest (x y z from it, Å)": "Si 0.15 -0.01 2.39; Si 0.70 -1.89 -1.32; Si 0.67 1.88 -1.39; Si -2.44 0.02 0.30; Ni 1.45 1.84 0.99; Ni 1.42 -1.91 0.97; Ni -0.60 -0.04 -2.53; Ni -1.04 -1.87 1.51; Ni -1.64 1.82 -0.94; Ni -1.04 1.86 1.55; Ni -1.74 -1.74 -0.93; Si 2.67 -0.02 0.27; Ni 1.86 0.00 -1.99"}, "path": {"about": "Energies here are r²SCAN's with the quicker settings, over form A, which is the lowest with the final ones. These hops can be repeated without end, and each round advances the guest by 3.7 Å along [0 1 0] on average.", "forms": {"A": {"energy, eV": 0.0, "form": "The guest is on a site of Ni, 0.08 Å from its centre. Empty site: Ni (4.1 Å from the guest)."}, "B": {"energy, eV": 0.27, "form": "The guest is on a site of Ni, 0.03 Å from its centre. Empty site: Ni (2.5 Å from the guest)."}, "C": {"energy, eV": 0.33, "form": "The guest is on a site of Ni, 0.06 Å from its centre. Empty site: Ni (2.7 Å from the guest)."}, "D": {"energy, eV": 0.15, "form": "The guest is on a site of Ni, 0.03 Å from its centre. Empty site: Ni (4.5 Å from the guest)."}, "E": {"energy, eV": 0.21, "form": "The guest is on a site of Ni, 0.02 Å from its centre. Empty site: Ni (4.4 Å from the guest)."}, "F": {"energy, eV": 0.17, "form": "The guest is on a site of Ni, 0.04 Å from its centre. Empty site: Ni (4.5 Å from the guest)."}, "G": {"energy, eV": 0.19, "form": "The guest is on a site of Ni, 0.02 Å from its centre. Empty site: Ni (3.7 Å from the guest)."}, "H": {"energy, eV": 0.34, "form": "The guest is on a site of Ni, 0.1 Å from its centre. Empty site: Ni (2.4 Å from the guest)."}, "I": {"energy, eV": 0.81, "form": "The guest is on a site of Ni, 0.19 Å from its centre. Empty site: Ni (2.4 Å from the guest)."}, "J": {"energy, eV": 0.59, "form": "The guest is on a site of Ni, 0.09 Å from its centre. Empty site: Ni (3.7 Å from the guest)."}, "K": {"energy, eV": 0.68, "form": "The guest is on a site of Ni, 0.1 Å from its centre. Empty site: Ni (4.5 Å from the guest)."}, "L": {"energy, eV": 0.52, "form": "The guest is on a site of Ni, 0.08 Å from its centre. Empty site: Ni (4.1 Å from the guest)."}, "M": {"energy, eV": 0.63, "form": "The guest is on a site of Ni, 0.1 Å from its centre. Empty site: Ni (2.6 Å from the guest)."}}, "hops": [{"from": "A", "to": "B", "in which": "an atom of Ni moves 2.73 Å", "top, eV": 1.8}, {"from": "B", "to": "C", "in which": "an atom of Ni moves 2.58 Å", "top, eV": 1.56}, {"from": "C", "to": "D", "in which": "an atom of Ni moves 2.36 Å", "top, eV": 1.28}, {"from": "D", "to": "E", "in which": "an atom of Ni moves 2.43 Å", "top, eV": 1.53}, {"from": "E", "to": "F", "in which": "an atom of Ni moves 2.53 Å", "top, eV": 1.16}, {"from": "F", "to": "G", "in which": "an atom of Ni moves 2.39 Å", "top, eV": 1.31}, {"from": "G", "to": "H", "in which": "an atom of Ni moves 2.44 Å", "top, eV": 1.05}, {"from": "H", "to": "I", "in which": "the guest moves 2.3 Å", "top, eV": 1.36}, {"from": "I", "to": "J", "in which": "an atom of Ni moves 2.47 Å", "top, eV": 1.49}, {"from": "J", "to": "K", "in which": "an atom of Ni moves 2.37 Å", "top, eV": 1.81}, {"from": "K", "to": "L", "in which": "an atom of Ni moves 2.52 Å", "top, eV": 1.64}, {"from": "L", "to": "M", "in which": "an atom of Ni moves 2.58 Å", "top, eV": 1.48}, {"from": "M", "to": "L", "in which": "an atom of Ni moves 2.58 Å", "top, eV": 1.48}, {"from": "L", "to": "K", "in which": "an atom of Ni moves 2.52 Å", "top, eV": 1.64}, {"from": "K", "to": "J", "in which": "an atom of Ni moves 2.37 Å", "top, eV": 1.81}, {"from": "J", "to": "I", "in which": "an atom of Ni moves 2.47 Å", "top, eV": 1.49}, {"from": "I", "to": "H", "in which": "the guest moves 2.3 Å", "top, eV": 1.36}, {"from": "H", "to": "G", "in which": "an atom of Ni moves 2.44 Å", "top, eV": 1.05}, {"from": "G", "to": "F", "in which": "an atom of Ni moves 2.39 Å", "top, eV": 1.31}, {"from": "F", "to": "E", "in which": "an atom of Ni moves 2.53 Å", "top, eV": 1.16}, {"from": "E", "to": "D", "in which": "an atom of Ni moves 2.43 Å", "top, eV": 1.53}, {"from": "D", "to": "C", "in which": "an atom of Ni moves 2.36 Å", "top, eV": 1.28}, {"from": "C", "to": "B", "in which": "an atom of Ni moves 2.58 Å", "top, eV": 1.56}, {"from": "B", "to": "A", "in which": "an atom of Ni moves 2.73 Å", "top, eV": 1.8}]}, "run_times": ["r²SCAN relaxation of the perfect supercell, in our DFT code (96 atoms): 31 s on 16 vCPUs (AMD EPYC).", "r²SCAN single points at the full cutoff, on the fine mesh with a search for lower electronic states, and on the coarse mesh, in our DFT code, 15 runs (95 to 96 atoms): 26 to 42 s each on one H100.", "single points in PBEsol, RPBE, optB86b-vdW, in our DFT code, 4 runs (95 to 96 atoms): 11 to 279 s each on one H100.", "relaxations of a reference crystal or molecule in each functional, in our DFT code, 8 runs (1 to 12 atoms): 6 to 52 s each on 8 vCPUs (AMD EPYC).", "a search for forms and paths with the learned potential PET-OMat-S 1.0, which only proposes structures (95 atoms): 524 s on 8 vCPUs (AMD EPYC).", "a stretch of the search for the lowest path, which is many r²SCAN relaxations and elastic bands, in our DFT code (95 atoms): 719 s on one H100.", "a search for single sites' forms with the learned potential PET-OMat-S 1.0, which only proposes structures, 2 runs (95 to 96 atoms): 51 to 501 s each on 4 vCPUs (AMD EPYC, Intel Xeon).", "r²SCAN relaxations of one site, in our DFT code, 2 runs (95 to 96 atoms): 171 to 282 s each on 8 vCPUs (AMD EPYC, AMD EPYC 9755)."]}